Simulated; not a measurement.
{"formula": "TiV4Ru5", "space_group": "P4/mmm", "property": "orbital make-up of the electronic states", "method": {"name": "r²SCAN, with Löwdin's projections of the states", "program": "our DFT code", "known_error": "In our tests on 61 crystals, our DFT code and VASP agreed within 0.05 eV on a centre and 1 point on a share nine times in ten, but another choice of orbitals often changes a share by 10 to 60% of itself, and typically moves a centre by 0.1 eV, or by 0.3 for an early metal's d and 0.7 for a metal's p."}, "notes": ["Our DFT code projects the states on free atoms' orbitals, made orthogonal by Löwdin's method, and our own script averages over energy, so counts and shares are approximate.", "A shell's centre is the mean energy of the middle 80% of its filled states, over all its element's atoms, and its marks are the means around their 10% and 90% points. Its count includes its share of the bonds, so a formally empty shell has one too.", "Energies are from the Fermi level, and states are counted down to −12 eV, or −17 for Ti 3d and V 3d. A shell may have gaps between its marks, so its centre is a mean and needn't be a level. Weight in a distant band can pull a mark far out, and the centre too.", "Densities of states are of both spins, and are converged to about 5%, except beside narrow peaks and in dips. Those at the Fermi level are averaged over about 0.1 eV, so beside a steep edge they take in its tail.", "The rest of the states lies in shells that aren't named, such as most elements' outer s, or in no orbital, as between the atoms. Most metals' empty p shells aren't projected on, so their neighbours' counts and shares take in part of that weight.", "The remaining notes are on the crystal's structure and ground state.", "r²SCAN can give a metal moments that are too large, or that the real one lacks, and can choose the wrong order."], "caution": "The crystal's structure or ground state is in some doubt; see the notes after the results.", "values": {"filled_shells": {"Ti 3d": {"electrons_per_atom": 2.8, "centre_eV": -2.97, "lower_mark_eV": -4.9, "upper_mark_eV": -0.9}, "V 3d": {"electrons_per_atom": 3.8, "centre_eV": -2.68, "lower_mark_eV": -4.9, "upper_mark_eV": -0.3}, "Ru 4d": {"electrons_per_atom": 7.3, "centre_eV": -3.49, "lower_mark_eV": -5.1, "upper_mark_eV": -1.7}}, "states_at_the_fermi_level_per_eV_per_atom": 0.9, "mean_states_per_eV_per_atom_in_ranges_from_the_fermi_level": {"−1.5 to 0 eV": 0.53, "−0.3 to 0 eV": 0.89, "0 to 0.3 eV": 0.93, "0 to 1.5 eV": 1.76}, "shares_at_the_fermi_level_percent": {"V 3d": 63, "Ru 4d": 27, "Ti 3d": 4, "the rest": 5}, "states_at_the_fermi_level_per_eV_per_atom_of_its_element": {"Ti 3d": 0.39, "V 3d": 1.41, "Ru 4d": 0.49}}, "structure": {"cell": {"a": 3.01, "c": 15.045}, "sites": [["Ti", "1a", 0, 0, 0], ["V", "2g", 0, 0, 0.2027], ["V", "2g", 0, 0, 0.4012], ["Ru", "1d", 0.5, 0.5, 0.5], ["Ru", "2h", 0.5, 0.5, 0.1023], ["Ru", "2h", 0.5, 0.5, 0.3018]], "relaxed_in": "r²SCAN", "starting_structure": "a calculated one from the Alexandria database"}, "ground_state": {"method": "r²SCAN", "program": "our DFT code", "energy_above_hull_meV_per_atom": 27, "magnetic_order": "ferromagnetic", "kind_of_order_is_decided_in_this_method": false}, "notes_on_the_results": {"notes": ["Within 1.5 eV of the Fermi level the density of states, per eV and atom and averaged over about 0.1 eV, is highest (2.54) at +0.90 eV. Within 1.5 eV of the Fermi level it is lowest (0.29) at −0.80 eV.", "The remaining notes are on the crystal's structure and ground state.", "The magnetic order is undecided, since the lowest states are too close to rank with confidence."]}, "run_times": {"this_property": ["Our DFT code, r²SCAN single point with density of states (10 atoms, 432 k-points, 2,420-point k-mesh for the density of states, spin-polarised): 44 s on 16 vCPUs (AMD EPYC)."]}}